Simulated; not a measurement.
{"formula": "Ta2NiRh2", "space_group": "Cmc2_1", "property": "electric field gradients and quadrupole couplings", "method": {"name": "r²SCAN", "program": "our DFT code", "known_error": "In our tests on 74 crystals, 83 quadrupole couplings of various elements lay typically 10% from the measured ones, and within 25% four times in five, though small ones can be far off."}, "notes": ["The gradients are for atoms at rest. Vzz is the tensor's principal value of largest size. A coupling is the size of eQVzz/h, for the isotope's tabulated quadrupole moment Q (Stone, IAEA, INDC(NDS)-0833, 2021). A site's number counts its element's sites in the structure's order.", "Spin–orbit coupling is left out, which can move the gradients at and beside Ta. In our tests it moved some heavy elements' by next to nothing, and Bi's in Bi₂Se₃ by over half.", "The gradient at Ni is less sure than the known error says. In our repeats of gradients over 0.3 × 10²¹ V/m² that passed our other checks, our DFT code's and VASP's sizes differed by over a quarter at 17 of 48 sites of Ni and 12 of 44 of Ir, against 4% of all others."], "structure": {"cell": {"a": 4.598, "b": 14.129, "c": 4.615}, "sites": [["Ta", "4a", 0, 0.1375, 0], ["Ta", "4a", 0, 0.3619, 0.0103], ["Ni", "4a", 0, 0.0456, 0.4845], ["Rh", "4a", 0, 0.2369, 0.5062], ["Rh", "4a", 0, 0.4439, 0.5162]], "relaxed_in": "r²SCAN", "starting_structure": "a calculated one from the Alexandria database"}, "values": {"sites": {"Ta1": {"Vzz_1e21_V_per_m2": 4.67, "asymmetry": 0.02, "isotope": "181Ta", "quadrupole_coupling_size_MHz": 358, "highest_NQR_line_MHz": 76.7}, "Ta2": {"Vzz_1e21_V_per_m2": 2.53, "asymmetry": 0.19, "isotope": "181Ta", "quadrupole_coupling_size_MHz": 194, "highest_NQR_line_MHz": 41.4}, "Ni": {"Vzz_1e21_V_per_m2": 1.07, "asymmetry": 0.5, "Vzz_axis": "at 13° to its shortest bond (to Ta)", "isotope": "61Ni", "quadrupole_coupling_size_MHz": 4.2, "highest_NQR_line_MHz": 2.18}, "Rh1": {"Vzz_1e21_V_per_m2": -7.47, "asymmetry": 0.03}, "Rh2": {"Vzz_1e21_V_per_m2": -7.27, "asymmetry": 0.03}}}, "ground_state": {"method": "r²SCAN", "program": "our DFT code", "energy_above_hull_meV_per_atom": 66, "magnetic_order": "none"}, "notes_on_the_results": {"notes": ["By Löwdin's projections, Ni's d orbitals hold 8.82 electrons, and dxy + dx²−y² − (dxz + dyz)/2 − dz² is +0.12, with z along the axis of Vzz. These counts move charge from anions to cations, so they compare only between sites with like neighbours, and to about 0.03 electron. A positive imbalance makes Vzz more positive, but uneven p orbitals, which aren't counted, often outweigh it.", "At Ta1, Ta2, Rh1 and Rh2, a coarser mesh of k-points may change the gradient by up to a quarter, or by 0.04 × 10²¹ V/m² where it is small."]}, "run_times": {"this_property": ["Our DFT code, r²SCAN single point with electric field gradients, 2 runs (10 atoms): 29 s (1,344 k-points) and 48 s (2,700 k-points) on 16 vCPUs (AMD EPYC).", "Our DFT code, r²SCAN single point (10 atoms, 576 k-points): 95 s on 4 vCPUs (Intel Xeon).", "Together these used 27 vCPU-minutes."]}}